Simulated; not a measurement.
{"material": "amorphous SiO₂/largely crystalline HfO₂ with an oxide layer of 50% Ga and 50% V", "family": "dipole layers between amorphous silica and largely crystalline hafnia", "design": {"dopant": "V", "codopant": "Ga", "share": 50}, "added_cations_1e14_per_cm2": {"Ga": 3.63, "V": 3.63}, "method": "Learned potentials made this structure. NEP89 quenched the two films, and PET-MAD relaxed them, and then, with every mass set to 25 u, melted the middle of the stack at 5000 K, held it at 3200 K for 4.5 ps, cooled it to 1400 K in 9 ps and then to 100 K, and relaxed it. r²SCAN at 500 eV (PAW, Γ point, dipole correction) then relaxed it for up to 12 steps, towards 0.12 eV/Å. Atoms tagged 0 stayed where the potentials put them, and those tagged 2 moved as one body. The undoped stacks' and crystalline oxides' values were calculated beforehand in the DFT code, with the same PAW files. A threshold shift is the vacuum step of a blank, which is the same stack with a layer of HfO₂, less this stack's.", "check_against_measurements": "This method missed its check: for six elements, differences between mean shifts were 0.32 V off, where 0.25 was allowed and predicting no change gives 0.44. That supports a large change's direction, and not its size. The other quantities are unchecked. No measured shift was compared for Ga. No measured shift was compared for V.", "limits": "There is no silicon channel, gate metal or fixed charge, and the layer was put at the interface by hand. The potentials have no explicit long-range electrostatics. PET-MAD's energies favour large dipoles more than r²SCAN's do, so it probably exaggerates differences between layers. The slab's free faces can set its gap. The melt's height is fixed by an assumed volume for each oxide, which the added thickness mostly repeats.", "note": "This is one small glass. Its step scatters from glass to glass by 0.6 to 1.2 V, depending on the layer, so only the mean of many is a prediction. A state's shares are as the DFT code divides it among the atoms, and another division would give other shares.", "zero_of_the_shifts": "The blank only adds HfO₂ to HfO₂, which should shift nothing, yet its vacuum step lies 0.26 ± 0.05 V from that of the stack with no layer, for an unknown cause. So the zero of these shifts is unsure by about that much, and those from the blank were mostly more negative than the measured ones. This layer's mean shift is negative from the blank and positive from the stack with no layer, so the calculation doesn't show which way it moves a threshold.", "threshold_shift_of_all_cells_V": {"mean": -0.063, "standard_error": 0.073, "cells": 124, "mean_from_the_stack_with_no_layer": 0.216}, "r2SCAN": {"vacuum_step_hafnia_less_silica_eV": -2.983, "slab_gap_eV": 1.181, "highest_filled_state_shares": {"Si": 0.03, "O": 0.95, "Hf": 0.0, "V": 0.0, "Ga": 0.02}, "lowest_empty_state_shares": {"Si": 0.0, "O": 0.22, "Hf": 0.03, "V": 0.75, "Ga": 0.0}, "threshold_shift_V": 1.587, "largest_force_left_eV_per_angstrom": 0.026, "dopants": {"Ga": {"effective_coordination_number": 3.66, "oxygen_bond_angstrom": 1.826, "share_of_its_oxygens_on_Si": 0.57, "share_of_its_oxygens_on_Hf": 0.14}, "V": {"effective_coordination_number": 4.02, "oxygen_bond_angstrom": 1.731, "share_of_its_oxygens_on_Si": 0.06, "share_of_its_oxygens_on_Hf": 0.62}}, "Si_O_Si_bridges": 43, "oxygens_on_one_Si": 10, "O_O_bonds": 0}, "structure_from_the_learned_potentials": {"cell_angstrom": [10.5, 10.5, 29.0], "elements": "Si O O Si O O O O O O O O O O Si O O O O Si O Si O Si O O O Si O O Si O Si Si O O O O O Si O O Si Si Si Si Si O O O O O O Si Si O O O Si Si Si Si O O O O O O Si Si O O O O Hf O O Hf Hf O O Hf O O O O O Hf Hf O O Hf Hf O O Hf O O O O O Hf O O O Hf Hf Hf O O Hf O O O Hf O O O O O O O O Hf O Hf Hf Hf Hf O O O O O O O O Hf Hf Hf Hf O O O V O Ga V O O O O O O V Ga Ga O O O O O V O O O Ga O", "tags": "100111110011010010000000101011011001100100010100000110010011110011111001221221222221111112221121211121212221121212221122112211212111221212221111111111111111111111111111", "positions_angstrom": [[5.748, 5.356, 9.773], [6.033, 1.217, 6.202], [3.886, 8.082, 8.518], [3.952, 5.084, 12.185], [1.408, 10.162, 10.74], [4.344, 3.616, 12.813], [0.104, 0.781, 8.785], [6.496, 3.949, 10.066], [4.447, 2.524, 7.928], [1.002, 2.716, 5.165], [10.447, 1.742, 11.203], [7.992, 2.356, 11.516], [8.086, 0.843, 7.888], [1.421, 7.638, 9.613], [3.244, 1.565, 8.458], [6.092, 9.52, 7.734], [0.263, 5.245, 9.47], [9.304, 9.105, 7.937], [6.905, 5.936, 5.93], [1.547, 9.244, 5.769], [5.449, 5.414, 8.181], [9.769, 4.477, 8.398], [0.288, 3.91, 7.297], [2.596, 6.413, 5.892], [4.584, 0.959, 11.379], [10.462, 9.365, 5.49], [8.661, 10.489, 10.288], [6.982, 0.121, 6.904], [0.52, 6.59, 11.903], [4.37, 5.298, 10.63], [2.14, 1.703, 5.78], [8.436, 5.057, 11.417], [8.122, 6.674, 11.115], [4.805, 9.402, 8.705], [7.857, 9.764, 5.836], [8.933, 3.43, 9.29], [0.124, 4.741, 13.803], [8.753, 5.523, 7.707], [1.642, 5.239, 5.294], [1.844, 9.978, 12.312], [5.622, 3.816, 6.029], [9.032, 7.354, 5.873], [8.516, 5.862, 6.143], [8.973, 1.051, 11.522], [4.952, 2.414, 6.378], [0.972, 1.082, 10.129], [9.152, 8.893, 6.301], [4.192, 6.049, 5.872], [2.104, 0.169, 5.228], [2.278, 7.878, 5.187], [9.487, 4.816, 5.282], [2.38, 1.895, 9.817], [0.7, 9.136, 13.061], [5.515, 5.344, 6.545], [2.284, 7.912, 8.269], [5.271, 9.314, 10.269], [2.138, 6.531, 7.447], [2.01, 1.713, 7.416], [9.18, 0.022, 8.756], [1.255, 5.781, 13.102], [0.303, 6.658, 10.265], [7.993, 3.694, 10.613], [3.814, 0.082, 8.296], [1.738, 9.137, 7.372], [9.293, 7.238, 10.121], [8.815, 0.183, 12.851], [6.694, 6.588, 10.299], [3.293, 9.206, 12.18], [4.72, 9.88, 11.7], [0.465, 4.179, 5.707], [3.65, 2.209, 5.43], [5.656, 9.657, 13.045], [7.272, 10.044, 23.769], [2.024, 3.033, 23.786], [7.333, 8.25, 19.708], [2.025, 10.038, 23.774], [4.468, 6.53, 23.835], [2.198, 8.121, 19.632], [5.897, 3.033, 22.294], [9.712, 3.037, 23.832], [7.272, 3.04, 23.762], [0.652, 10.038, 22.302], [9.713, 6.54, 23.826], [6.485, 7.587, 15.219], [5.817, 8.265, 18.301], [1.096, 4.693, 18.069], [9.062, 1.204, 18.206], [4.945, 3.047, 18.518], [7.648, 4.857, 19.711], [2.024, 6.54, 23.784], [4.468, 3.028, 23.83], [0.654, 3.039, 22.311], [2.315, 4.745, 19.701], [9.084, 4.828, 18.238], [10.037, 4.788, 22.017], [5.024, 10.242, 18.169], [2.06, 8.286, 21.822], [8.723, 9.906, 19.798], [6.192, 10.068, 20.127], [3.346, 9.739, 19.352], [7.309, 8.287, 21.817], [2.292, 5.791, 16.33], [10.035, 8.289, 22.011], [6.238, 4.826, 18.24], [2.063, 4.79, 21.829], [8.567, 8.288, 23.399], [3.316, 1.28, 23.407], [7.582, 1.303, 19.721], [3.449, 3.063, 20.0], [7.31, 4.796, 21.813], [2.374, 1.268, 19.676], [4.467, 10.03, 23.833], [0.848, 6.511, 20.119], [9.713, 10.038, 23.825], [8.563, 1.288, 23.396], [7.307, 1.289, 21.811], [8.713, 3.041, 19.876], [4.614, 1.669, 14.27], [10.036, 1.291, 22.012], [4.78, 1.281, 22.011], [0.905, 10.026, 20.159], [6.285, 1.345, 18.241], [4.786, 4.784, 22.02], [3.316, 8.28, 23.408], [6.214, 3.053, 20.166], [4.965, 6.384, 18.329], [8.564, 4.788, 23.399], [10.185, 6.538, 18.284], [5.898, 10.034, 22.3], [0.923, 3.066, 20.1], [8.72, 6.752, 19.785], [3.53, 6.64, 19.801], [2.06, 1.293, 21.823], [4.784, 8.282, 22.017], [0.927, 1.216, 18.289], [7.274, 6.539, 23.778], [5.698, 4.667, 14.863], [0.654, 6.539, 22.308], [5.903, 6.534, 22.305], [3.319, 4.781, 23.413], [10.156, 3.046, 18.39], [6.204, 6.519, 20.16], [1.782, 7.246, 17.82], [3.062, 4.093, 15.426], [8.09, 7.282, 15.622], [8.212, 7.62, 12.412], [3.67, 1.903, 12.594], [9.798, 4.762, 15.317], [3.656, 4.751, 18.098], [8.366, 7.409, 17.326], [1.926, 6.43, 14.442], [5.057, 9.993, 16.239], [5.13, 2.847, 16.503], [10.375, 8.928, 17.989], [4.588, 3.402, 15.038], [9.37, 8.949, 13.037], [5.125, 6.436, 14.727], [0.088, 6.009, 16.206], [9.937, 3.338, 16.205], [8.252, 5.522, 15.155], [4.165, 6.651, 16.354], [3.747, 1.381, 18.22], [10.181, 10.333, 18.804], [2.34, 4.958, 12.258], [9.08, 8.372, 14.863], [2.151, 0.96, 12.958], [5.202, 10.469, 14.557], [4.531, 6.325, 13.046]]}, "structure_after_r2SCAN": {"cell_angstrom": [10.5, 10.5, 29.0], "elements": "Si O O Si O O O O O O O O O O Si O O O O Si O Si O Si O O O Si O O Si O Si Si O O O O O Si O O Si Si Si Si Si O O O O O O Si Si O O O Si Si Si Si O O O O O O Si Si O O O O Hf O O Hf Hf O O Hf O O O O O Hf Hf O O Hf Hf O O Hf O O O O O Hf O O O Hf Hf Hf O O Hf O O O Hf O O O O O O O O Hf O Hf Hf Hf Hf O O O O O O O O Hf Hf Hf Hf O O O V O Ga V O O O O O O V Ga Ga O O O O O V O O O Ga O", "tags": "100111110011010010000000101011011001100100010100000110010011110011111001221221222221111112221121211121212221121212221122112211212111221212221111111111111111111111111111", "positions_angstrom": [[5.78, 5.333, 9.744], [6.033, 1.217, 6.202], [3.886, 8.082, 8.518], [3.946, 5.012, 12.041], [1.473, 10.131, 10.682], [4.374, 3.545, 12.653], [0.104, 0.785, 8.786], [6.525, 3.933, 10.078], [4.447, 2.524, 7.928], [1.002, 2.716, 5.165], [10.48, 1.685, 11.224], [8.037, 2.35, 11.544], [8.086, 0.843, 7.888], [1.414, 7.655, 9.609], [3.244, 1.565, 8.458], [6.092, 9.52, 7.734], [0.26, 5.251, 9.459], [9.304, 9.105, 7.937], [6.905, 5.936, 5.93], [1.547, 9.244, 5.769], [5.449, 5.414, 8.181], [9.769, 4.477, 8.398], [0.288, 3.91, 7.297], [2.596, 6.413, 5.892], [4.641, 0.875, 11.253], [10.462, 9.365, 5.49], [8.673, 10.477, 10.287], [6.982, 0.121, 6.904], [0.531, 6.576, 11.848], [4.36, 5.256, 10.512], [2.14, 1.703, 5.78], [8.468, 5.043, 11.414], [8.136, 6.649, 11.105], [4.805, 9.402, 8.705], [7.857, 9.764, 5.836], [8.96, 3.414, 9.302], [0.171, 4.582, 13.596], [8.753, 5.523, 7.707], [1.642, 5.239, 5.294], [1.896, 9.94, 12.252], [5.622, 3.816, 6.029], [9.032, 7.354, 5.873], [8.516, 5.862, 6.143], [8.994, 1.025, 11.522], [4.952, 2.414, 6.378], [0.991, 1.059, 10.116], [9.152, 8.893, 6.301], [4.192, 6.049, 5.872], [2.104, 0.169, 5.228], [2.278, 7.878, 5.187], [9.487, 4.816, 5.282], [2.394, 1.898, 9.834], [0.746, 9.105, 12.999], [5.515, 5.344, 6.545], [2.284, 7.912, 8.269], [5.336, 9.215, 10.224], [2.138, 6.531, 7.447], [2.01, 1.713, 7.416], [9.182, 0.021, 8.744], [1.279, 5.67, 12.938], [0.292, 6.671, 10.216], [8.023, 3.677, 10.617], [3.814, 0.082, 8.296], [1.738, 9.137, 7.372], [9.282, 7.251, 10.108], [8.845, 0.146, 12.854], [6.7, 6.559, 10.319], [3.356, 9.181, 12.163], [4.785, 9.806, 11.615], [0.465, 4.179, 5.707], [3.65, 2.209, 5.43], [5.79, 9.546, 12.886], [7.44, 9.755, 23.434], [2.192, 2.744, 23.451], [7.515, 7.954, 19.328], [2.192, 9.749, 23.439], [4.636, 6.241, 23.5], [2.379, 7.853, 19.343], [6.065, 2.744, 21.959], [9.88, 2.748, 23.497], [7.44, 2.752, 23.427], [0.82, 9.75, 21.967], [9.881, 6.252, 23.491], [6.579, 7.482, 15.053], [5.931, 7.996, 18.0], [1.279, 4.399, 17.735], [9.208, 0.925, 17.851], [5.107, 2.771, 18.19], [7.814, 4.569, 19.395], [2.192, 6.252, 23.449], [4.636, 2.739, 23.495], [0.822, 2.751, 21.976], [2.477, 4.454, 19.376], [9.271, 4.578, 17.976], [10.205, 4.499, 21.682], [5.159, 9.968, 17.889], [2.228, 7.997, 21.487], [8.892, 9.623, 19.46], [6.371, 9.78, 19.803], [3.503, 9.488, 19.092], [7.476, 7.999, 21.482], [2.394, 5.578, 16.082], [10.203, 8.001, 21.676], [6.423, 4.551, 17.927], [2.231, 4.502, 21.494], [8.734, 8.0, 23.064], [3.484, 0.992, 23.072], [7.744, 1.012, 19.377], [3.608, 2.778, 19.692], [7.478, 4.507, 21.478], [2.52, 1.0, 19.339], [4.635, 9.742, 23.498], [1.018, 6.224, 19.82], [9.881, 9.75, 23.49], [8.731, 0.999, 23.061], [7.475, 1.0, 21.476], [8.878, 2.745, 19.53], [4.724, 1.559, 14.03], [10.204, 1.003, 21.677], [4.948, 0.993, 21.676], [1.043, 9.731, 19.809], [6.443, 1.052, 17.91], [4.954, 4.496, 21.684], [3.484, 7.991, 23.073], [6.384, 2.759, 19.841], [5.135, 6.1, 18.038], [8.732, 4.499, 23.064], [10.316, 6.292, 18.039], [6.066, 9.745, 21.965], [1.083, 2.79, 19.771], [8.897, 6.456, 19.57], [3.693, 6.374, 19.494], [2.228, 1.004, 21.488], [4.952, 7.993, 21.682], [1.082, 0.946, 17.951], [7.442, 6.251, 23.443], [5.82, 4.578, 14.612], [0.822, 6.25, 21.972], [6.071, 6.246, 21.97], [3.487, 4.493, 23.078], [10.311, 2.762, 18.04], [6.374, 6.239, 19.832], [1.877, 7.01, 17.56], [3.207, 3.916, 15.192], [8.165, 7.144, 15.48], [8.25, 7.572, 12.424], [3.681, 1.842, 12.4], [9.818, 4.556, 15.081], [3.838, 4.479, 17.827], [8.414, 7.218, 17.23], [1.974, 6.285, 14.268], [5.087, 9.76, 15.976], [5.335, 2.659, 16.2], [10.5, 8.714, 17.571], [4.742, 3.28, 14.763], [9.422, 8.914, 12.97], [5.221, 6.339, 14.523], [0.164, 5.756, 15.978], [9.972, 3.105, 15.923], [8.306, 5.411, 14.988], [4.263, 6.457, 16.141], [3.897, 1.117, 17.903], [10.326, 10.071, 18.441], [2.338, 4.842, 12.075], [9.186, 8.248, 14.801], [2.195, 0.927, 12.886], [5.284, 10.37, 14.357], [4.502, 6.256, 12.907]]}, "run_times": ["melt and quench of 2 cells with the learned potential PET-MAD, 64 runs (168 atoms): 2,579 to 6,578 s each on 4 vCPUs (AMD EPYC, Intel Xeon).", "r²SCAN relaxation, 128 runs (168 atoms): 126 to 1,663 s each on 16 vCPUs (AMD EPYC, Intel Xeon).", "HSE06 single point, 4 runs (168 atoms): 616 to 1,709 s each on 16 vCPUs (AMD EPYC, Intel Xeon)."]}